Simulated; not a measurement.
{"formula": "AgIn5Ga", "space_group": "C2/c", "property": "relaxed structure and formation energy", "method": {"name": "r²SCAN", "program": "dft", "known_error": "On alloys and other crystals with few anions or none in our tests, it missed measured formation enthalpies by 0.05 eV per atom and volumes by 1.5% on average. Its competing phases and elements may have used any of our builds. Put on one zero, their energies agreed within 0.13 meV per atom in nine of ten, but about one magnetic run in fifty ended in another state."}, "notes": ["A learned potential took the relaxation's first steps, and DFT finished it. No distortion of lower symmetry was looked for, except any that an order of spins or orbitals brings, so the crystal may be unstable against one.", "The hull is built from a list of measured and predicted phases of these elements, in the same method. Most of those were relaxed by a learned potential and then loosely by DFT, which in a few left the potential's cell as it was.", "In our tests the cohesive energies of 22 transition metals missed by 0.4 eV per atom on average, and a compound carries its elements' errors in proportion.", "The states at the Fermi level are averaged over about 0.1 eV.", "A label such as In1 counts that element's sites, in the structure's order.", "The formation energy is relative to fcc Ag, tetragonal In and α-Ga.", "Our list of phases has no other structure of this formula, so none was compared."], "values": {"formation_energy_eV_per_atom": 0.029, "energy_above_hull_meV_per_atom": 65, "cohesive_energy_eV_per_atom": 2.5, "band_gap_eV": 0.0, "states_at_fermi_level_per_eV_per_atom": 0.41, "unenhanced_sommerfeld_coefficient_mJ_per_K2_per_mol_of_atoms": 0.98, "density_g_per_cm3": 7.43, "volume_Å3_per_atom": 24.0, "magnetic_order": "none", "dimensions_of_bonding": 3, "is_polar": false, "nearest_neighbours_Å": {"Ag–In": 2.85, "In–Ga": 2.85}, "neighbours": {"Ag": "9 In at 2.85 to 3.10 Å", "In1": "3 Ag (1 at 2.85 and 2 at 3.10 Å) and 6 In (2 at 3.26, 2 at 3.35 and 2 at 3.44 Å)", "In2": "2 Ag at 2.96 and 3.00 Å, 2 Ga at 3.00 and 3.45 Å and 8 In at 3.06 to 3.47 Å", "In3": "2 Ga at 2.85 and 2.90 Å, 1 Ag at 2.88 Å and 7 In at 3.18 to 3.47 Å", "Ga": "8 In (6 at 2.85 to 3.00 and 2 at 3.45 Å)"}, "lowest_mixture_of_other_formulas": [{"formula": "In", "space_group": "Cmce", "share_of_atoms": 0.429, "formation_energy_eV_per_atom": -0.019, "lies_below_the_elements_reference": true, "structure_is_by_analogy": true}, {"formula": "AgIn2", "space_group": "Fm-3m", "share_of_atoms": 0.429, "formation_energy_eV_per_atom": -0.066, "structure_is_by_analogy": true}, {"formula": "Ga", "share_of_atoms": 0.143}], "energy_above_that_mixture_meV_per_atom": 65}, "structure": {"cell": {"a": 15.611, "b": 7.238, "c": 6.104, "beta": 103.06}, "sites": [["Ag", "4e", 0, 0.2334, 0.25], ["In", "4e", 0, 0.8399, 0.25], ["In", "8f", 0.1103, 0.4887, 0.5746], ["In", "8f", 0.1798, 0.1068, 0.3674], ["Ga", "4c", 0.25, 0.25, 0]], "relaxed_in": "r²SCAN", "before_relaxation": {"source": "a calculated one from the Alexandria database", "space_group": "C2/c", "cell": {"a": 16.192, "b": 7.215, "c": 6.248, "beta": 107.51}, "sites": [["Ag", "4e", 0, 0.2416, 0.25], ["In", "4e", 0, 0.8416, 0.25], ["In", "8f", 0.1137, 0.4756, 0.6157], ["In", "8f", 0.1784, 0.1105, 0.3607], ["Ga", "4c", 0.25, 0.25, 0]]}}, "notes_on_the_results": {"notes": ["The AgIn₂ in the mixture lies 19 meV per atom below a measured form, which is in space group I4/mcm (COD 1509415).", "No moments survive from a start with parallel spins."]}, "run_times": {"relaxation_and_ground_state": ["The learned potential PET-MAD, first guess at the structure, which DFT may not use (14 atoms): 15 s on 4 vCPUs (AMD EPYC).", "r²SCAN single point, 2 runs (14 atoms): 18 s (96 k-points, light settings) and 25 s (32 k-points, spin-polarised) on 4 vCPUs (Intel Xeon).", "r²SCAN single point, 2 runs (14 atoms): 6 s (96 k-points, spin-polarised, light settings) and 12 s (270 k-points) on 16 vCPUs (AMD EPYC).", "r²SCAN relaxation, 2 runs (14 atoms): 21 s (120 k-points, 7 steps) and 39 s (270 k-points, 4 steps) on 16 vCPUs (Intel Xeon).", "r²SCAN single point with band energies (14 atoms, 147 k-points, bands at 218 k-points): 14 s on 16 vCPUs (AMD EPYC).", "Together these used 28 vCPU-minutes."]}}